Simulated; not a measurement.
{"layers_of": "CN", "formula": "CN", "series": "Only the coverage changes.", "face": "NiSi(111)", "about": "Part of a network of reactions for the thermal atomic layer deposition of NiSi on itself. The slab was cut from the crystal at rev-vdW-DF2's lattice (a = 5.156, b = 3.364, c = 5.600 Å), and is 8.2 Å thick, with its lowest 57% of atoms held and Ni and Si outermost. In rev-vdW-DF2 it had the lowest surface energy, by only 1 to 3%, of 39 endings of 9 low-index faces that aren't polar, each in its smallest cell, at chemical potentials midway between those of the film's equilibria with its two neighbouring solids. In rev-vdW-DF2's tests of this slab with Cl, CO and an adatom, a finer k-mesh than the energies' moved an energy of adsorption by up to 0.01 eV (0.8%), a wider cell (where the site was the same) by 0.009 eV (0.7%), and more held layers by 0.03 eV (2.3%), where the percentages are of those energies' mean size.", "method": "Plane-wave PAW DFT in our DFT code. rev-vdW-DF2 made the structures and vibrations, from starts that learned potentials proposed, and r²SCAN+rVV10, optB88-vdW and RPBE are single points on those structures. optB88-vdW is close kin to rev-vdW-DF2, so their agreement shows little. RPBE has no dispersion, so it binds large fragments too weakly, to the slab and to each other. A star marks what is adsorbed. Energies are electronic, with no zero-point energy unless they say so. PET-MAD ran with D3 dispersion. The slab is Ni42Si48, with its lowest 51 atoms held, in a cell of 1.16 nm² by 25 Å, with a dipole correction. Its k-mesh is 2×2 shifted for structures and 3×3 shifted for energies, which are extrapolated from a Gaussian smearing of 0.2 eV. Each energy had a search for lower electronic states. rev-vdW-DF2's also tested for a magnet, and the other methods have spin only where it found one. Each layer is the lowest that was found with every copy whole and touching the slab, and with no atom of the slab over about 1.8 Å from its site. It has to repeat with the cell, so an order that doesn't fit is missed. Copies may not come within bonding distance, of about 1.25 single bonds, except by metal, Si or B atoms, or as bare P. Nothing here tests a layer against breaking up, or against a compound of the film.", "known_errors": ["Against 9 binding energies of H, O and small molecules on Ru, Rh and Ir, derived from measurements, the mean absolute error was 0.33 eV (29% of the mean size) in rev-vdW-DF2, 0.49 (43%) in r²SCAN+rVV10, 0.33 (29%) in optB88-vdW and 0.29 (25%) in RPBE. In rev-vdW-DF2, all of them were too strong. RPBE's error is mostly that of NH₃ and two alkanes, which it binds too weakly or not at all. In rev-vdW-DF2, 7 differences between them of over 0.2 eV (0.61 on average) were 25% off, and 100% had the right sign. So rev-vdW-DF2 missed our pass mark (0.2 eV and 25%, with differences under 50% off and 85% right in sign). Trends between faces are barely tested. No measured case had a halogen, a precursor or a large ligand, or was on Mo or a compound.", "Against the 7 densest layers seen in vacuum on Ru and Rh, the mean absolute error was 0.10 of a layer (17% of the mean size) in rev-vdW-DF2, 0.14 (23%) in r²SCAN+rVV10, 0.10 (17%) in optB88-vdW and 0.08 (14%) in RPBE. Ours end where one more molecule binds by under 30 kT, partly at assumed temperatures, and Cl's and Br's were 56% and 31% too dense in rev-vdW-DF2, though slow sticking may limit the measured ones. Against 2 measured falls of binding with coverage on Ru, the mean absolute error was 0.18 eV (41% of the mean size) in rev-vdW-DF2, 0.15 (34%) in r²SCAN+rVV10, 0.18 (40%) in optB88-vdW and 0.07 (16%) in RPBE. So rev-vdW-DF2 met our pass mark (20% in the layers, and 0.2 eV and 50% in the falls). No measured case was of a large ligand, or on Mo or a compound.", "For 42 random fragments and faces, a search twice as long from another seed differed by 0.010 eV a copy on average over 216 counts (4% of their mean change with coverage), and 0.24 at worst, where no atom of the slab had moved by over 0.8 Å. Where one had, it was 0.037 eV a copy on average over 69 counts (11% of their mean change with coverage), and 0.23 at worst.", "In 54 random cases with no spin in the narrower cells, VASP's r²SCAN+rVV10 gave the changes in a copy's mean energy with coverage within 0.011 eV of this program's on average (2.4% of their mean size), and 0.05 eV at worst."], "search": "At each count the learned potential PET-MAD began 64 to 96 relaxations, of ordered and random arrangements and of changes to the lowest. Another learned potential also ranked the lowest, with short anneals. DFT relaxed up to 6 of each count, and a lower one may exist.", "reaction": "CH4(g) + NH3(g) → CN* + 3.5 H2(g)", "how_to_read": "A further copy's energy is the mean for those added since the row before. Structures have z from the clean slab's highest atom. Only the last listed copy vibrates, with everything else still, and it needn't be a typical one.", "clean_face_in_rev-vdW-DF2": {"sides_Å": [[12.21, 0.0], [-3.64, 9.48]], "repeats_of_its_smallest_cell": 3, "work_function_eV": 4.92, "highest_atoms_Å": "Ni -0.80 9.46 -1.69; Ni 4.48 6.30 -1.69; Ni 9.76 3.14 -1.69; Ni 3.29 2.61 -1.37; Ni 4.93 8.94 -1.37; Ni -2.00 5.78 -1.37; Si 1.27 3.45 -0.60; Si 6.56 0.29 -0.60; Si 8.20 6.61 -0.60; Ni 5.72 2.53 -0.51; Ni 7.36 8.85 -0.51; Ni 0.44 5.69 -0.52; Si 0.93 0.04 -0.30; Si 2.57 6.36 -0.30; Si 7.86 3.20 -0.30; Si 4.21 4.40 -0.20; Si 9.50 1.24 -0.20; Si -1.07 7.57 -0.20; Ni 1.14 8.19 -0.25; Ni 6.43 5.03 -0.25; Ni -0.50 1.86 -0.25; Si 4.20 0.91 0.00; Si 5.84 7.23 0.00; Si -1.08 4.07 0.00"}, "layers": [{"copies": 1, "per_nm²": 0.9, "each_further_copy_eV": {"rev-vdW-DF2": 2.06, "r²SCAN+rVV10": 2.24, "optB88-vdW": 2.02, "RPBE": 2.8, "range": "0.78 eV, 34% of their mean size (0.22 eV without RPBE)", "signs": "agree"}, "in_rev-vdW-DF2": {"copies_by_their_bonds": {"C to 1 Ni and 2 Si; N to 2 Si": 1}, "bonds_to_the_slab_Å": {"C–Ni": "1.88", "C–Si": "1.90 to 2.37", "N–Si": "1.84 to 1.87"}, "mean_bader_charge_e": -2.0, "work_function_eV": 4.94, "largest_move_of_a_slab_atom_Å": 0.5, "the_last_copy's_wavenumbers_cm-1": "368 386 492 513 647 1251", "structure_Å": "C 1.71 4.69 0.36; N 2.93 5.16 0.60"}}, {"copies": 4, "per_nm²": 3.5, "each_further_copy_eV": {"rev-vdW-DF2": 2.25, "r²SCAN+rVV10": 2.47, "optB88-vdW": 2.13, "RPBE": 2.69, "range": "0.56 eV, 23% of their mean size (0.34 eV without RPBE)", "signs": "agree"}, "mean_of_all_copies_eV": {"rev-vdW-DF2": 2.2, "r²SCAN+rVV10": 2.41, "optB88-vdW": 2.1, "RPBE": 2.72}, "in_rev-vdW-DF2": {"copies_by_their_bonds": {"C to 1 Si": 2, "C to 1 Ni and 2 Si; N to 2 Si": 2}, "bonds_to_the_slab_Å": {"C–Ni": "1.86 to 1.89", "C–Si": "1.85 to 2.38", "N–Si": "1.84 to 1.87"}, "to_the_nearest_other_copy_Å": "3.47 to 3.97", "mean_bader_charge_e": -1.42, "work_function_eV": 6.18, "largest_move_of_a_slab_atom_Å": 0.53, "the_last_copy_is_bonded": "C to 1 Si", "the_last_copy's_wavenumbers_cm-1": "53 60 295 316 418 2161", "structure_Å": "C 4.94 7.54 1.75; N 4.47 7.69 2.80; C -3.55 7.88 0.39; N -2.34 8.35 0.65; C 6.93 1.49 0.35; N 8.14 1.95 0.64; C 10.42 4.32 1.76; N 9.98 4.43 2.83"}}, {"copies": 6, "per_nm²": 5.2, "each_further_copy_eV": {"rev-vdW-DF2": 2.45, "r²SCAN+rVV10": 2.66, "optB88-vdW": 2.34, "RPBE": 2.99, "range": "0.65 eV, 25% of their mean size (0.32 eV without RPBE)", "signs": "agree"}, "mean_of_all_copies_eV": {"rev-vdW-DF2": 2.28, "r²SCAN+rVV10": 2.5, "optB88-vdW": 2.18, "RPBE": 2.81}, "in_rev-vdW-DF2": {"copies_by_their_bonds": {"C to 1 Ni and 2 Si; N to 2 Si": 3, "C to 1 Si": 3}, "bonds_to_the_slab_Å": {"C–Ni": "1.87", "C–Si": "1.85 to 2.29", "N–Si": "1.83 to 1.85"}, "to_the_nearest_other_copy_Å": "3.34 to 3.35", "mean_bader_charge_e": -1.44, "work_function_eV": 6.66, "largest_move_of_a_slab_atom_Å": 0.4, "the_last_copy_is_bonded": "C to 1 Si", "the_last_copy's_wavenumbers_cm-1": "53 63 288 313 413 2156", "structure_Å": "C 6.96 1.51 0.39; N 8.17 1.97 0.70; C 4.92 7.57 1.74; N 4.41 7.75 2.78; C 1.68 4.68 0.39; N 2.89 5.13 0.70; C 10.21 4.41 1.74; N 9.69 4.59 2.78; C -3.60 7.84 0.39; N -2.40 8.30 0.70; C 3.28 1.25 1.74; N 2.77 1.43 2.78"}}, {"copies": 7, "per_nm²": 6.0, "each_further_copy_eV": {"rev-vdW-DF2": 3.12, "r²SCAN+rVV10": 3.43, "optB88-vdW": 2.99, "RPBE": 3.61, "range": "0.62 eV, 19% of their mean size (0.44 eV without RPBE)", "signs": "agree"}, "mean_of_all_copies_eV": {"rev-vdW-DF2": 2.4, "r²SCAN+rVV10": 2.63, "optB88-vdW": 2.3, "RPBE": 2.92}, "in_rev-vdW-DF2": {"copies_by_their_bonds": {"C to 1 Si": 3, "C to 1 Ni and 2 Si; N to 2 Si": 3, "C to 1 Ni and 1 Si": 1}, "bonds_to_the_slab_Å": {"C–Ni": "1.86 to 1.88", "C–Si": "1.85 to 2.40", "N–Si": "1.82 to 1.85"}, "to_the_nearest_other_copy_Å": "3.06 to 3.33", "mean_bader_charge_e": -1.29, "work_function_eV": 7.09, "largest_move_of_a_slab_atom_Å": 0.41, "the_last_copy_is_bonded": "C to 1 Si", "the_last_copy's_wavenumbers_cm-1": "60 78 288 319 423 2160", "structure_Å": "C 5.76 4.72 1.62; N 5.38 4.34 2.66; C 3.27 1.26 1.73; N 2.69 1.41 2.73; C 10.18 4.43 1.73; N 9.64 4.65 2.74; C -3.60 7.85 0.40; N -2.39 8.31 0.70; C 1.67 4.68 0.38; N 2.88 5.13 0.69; C 6.95 1.53 0.37; N 8.15 2.01 0.68; C 4.84 7.74 1.72; N 4.26 8.09 2.67"}}, {"copies": 8, "per_nm²": 6.9, "each_further_copy_eV": {"rev-vdW-DF2": 3.15, "r²SCAN+rVV10": 3.46, "optB88-vdW": 3.02, "RPBE": 3.66, "range": "0.64 eV, 19% of their mean size (0.44 eV without RPBE)", "signs": "agree"}, "mean_of_all_copies_eV": {"rev-vdW-DF2": 2.5, "r²SCAN+rVV10": 2.73, "optB88-vdW": 2.39, "RPBE": 3.01}, "in_rev-vdW-DF2": {"copies_by_their_bonds": {"C to 1 Si": 3, "C to 1 Ni and 2 Si; N to 2 Si": 3, "C to 1 Ni and 1 Si": 2}, "bonds_to_the_slab_Å": {"C–Ni": "1.86 to 1.88", "C–Si": "1.85 to 2.34", "N–Si": "1.82 to 1.84"}, "to_the_nearest_other_copy_Å": "3.02 to 3.31", "mean_bader_charge_e": -1.19, "work_function_eV": 7.42, "largest_move_of_a_slab_atom_Å": 0.42, "the_last_copy_is_bonded": "C to 1 Ni and 1 Si", "the_last_copy's_wavenumbers_cm-1": "71 94 266 330 382 2086", "structure_Å": "C 10.12 4.58 1.71; N 9.46 4.87 2.63; C 6.95 1.53 0.39; N 8.16 1.98 0.69; C 1.67 4.71 0.39; N 2.87 5.19 0.69; C 4.88 7.61 1.72; N 4.27 7.79 2.70; C -3.63 7.86 0.36; N -2.43 8.33 0.67; C 3.17 1.43 1.70; N 2.56 1.79 2.63; C 0.44 7.88 1.60; N 0.02 7.48 2.62; C 11.01 1.53 1.59; N 10.59 1.12 2.61"}}, {"copies": 10, "per_nm²": 8.6, "mean_of_all_copies_eV": {"rev-vdW-DF2": 2.67, "r²SCAN+rVV10": 2.93, "optB88-vdW": 2.54, "RPBE": 3.17}, "in_rev-vdW-DF2": {"copies_by_their_bonds": {"C to 1 Si": 4, "C to 1 Ni and 2 Si; N to 2 Si": 3, "C to 1 Ni and 1 Si": 2, "C to 1 Ni": 1}, "bonds_to_the_slab_Å": {"C–Ni": "1.86 to 1.90", "C–Si": "1.83 to 2.31", "N–Si": "1.82 to 1.85"}, "to_the_nearest_other_copy_Å": "2.85 to 3.14", "mean_bader_charge_e": -1.07, "work_function_eV": 7.95, "largest_move_of_a_slab_atom_Å": 1.17, "the_last_copy_is_bonded": "C to 1 Ni and 1 Si", "the_last_copy's_wavenumbers_cm-1": "99 106 259 330 386 2062", "structure_Å": "C 9.91 4.37 1.64; N 9.13 4.50 2.50; C 6.91 1.52 0.32; N 8.11 1.98 0.62; C 1.58 4.78 0.34; N 2.79 5.22 0.65; C 4.98 7.66 1.74; N 4.47 7.82 2.78; C -3.48 7.85 0.39; N -2.34 8.36 0.79; C 2.94 1.63 1.64; N 2.18 2.03 2.44; C -0.78 6.92 2.68; N -0.74 6.55 3.79; C 1.31 8.96 1.73; N 1.60 9.39 2.78; C 10.95 1.42 1.52; N 10.51 0.95 2.50; C 5.62 4.59 1.52; N 5.11 4.13 2.48"}}, {"copies": 12, "per_nm²": 10.4, "mean_of_all_copies_eV": {"rev-vdW-DF2": 2.92, "r²SCAN+rVV10": 3.2, "optB88-vdW": 2.77, "RPBE": 3.44}, "in_rev-vdW-DF2": {"copies_by_their_bonds": {"C to 1 Si": 6, "C to 1 Ni and 2 Si; N to 2 Si": 3, "C to 1 Ni and 1 Si": 1, "C to 1 Ni and 1 Si; N to 1 Ni": 1, "C to 1 Ni": 1}, "bonds_to_the_slab_Å": {"C–Ni": "1.86 to 2.12", "C–Si": "1.82 to 2.24", "N–Ni": "2.27", "N–Si": "1.80 to 1.85"}, "to_the_nearest_other_copy_Å": "2.76 to 2.93", "mean_bader_charge_e": -1.05, "work_function_eV": 8.36, "largest_move_of_a_slab_atom_Å": 1.25, "the_last_copy_is_bonded": "C to 1 Si", "the_last_copy's_wavenumbers_cm-1": "70 114 290 337 426 2169", "structure_Å": "C 7.55 4.49 1.28; N 7.07 5.32 1.98; C 4.55 3.72 2.19; N 4.87 3.53 3.29; C 1.58 4.72 0.30; N 2.77 5.16 0.64; C 6.93 1.44 0.33; N 8.14 1.81 0.67; C -3.43 7.66 0.36; N -2.27 8.05 0.79; C -0.50 6.95 2.73; N -0.33 6.77 3.87; C 0.60 1.24 1.26; N 0.04 2.05 1.91; C 10.34 4.26 1.81; N 10.00 4.22 2.93; C 3.30 1.12 1.86; N 2.83 0.97 2.92; C 1.74 8.75 1.59; N 2.30 9.16 2.53; C 4.84 7.25 1.72; N 4.27 6.99 2.71; C 9.93 0.28 2.14; N 10.27 -0.02 3.21"}}, {"copies": 16, "per_nm²": 13.8, "mean_of_all_copies_eV": {"rev-vdW-DF2": 3.26, "r²SCAN+rVV10": 3.55, "optB88-vdW": 3.11, "RPBE": 3.86}, "in_rev-vdW-DF2": {"copies_by_their_bonds": {"C to 1 Si": 7, "C to 1 Ni and 1 Si; N to 1 Ni": 1, "C to 1 Ni and 2 Si; N to 1 Ni and 2 Si": 1, "N to 1 Ni and 1 Si": 1, "C to 1 Si; N to 1 Si": 1, "C to 2 Ni and 2 Si": 1, "N to 1 Si": 1, "C to 1 Ni and 1 Si": 1, "C to 1 Ni and 2 Si; N to 2 Ni and 1 Si": 1, "C to 2 Si; N to 1 Ni and 1 Si": 1}, "bonds_to_the_slab_Å": {"C–Ni": "1.86 to 2.10", "C–Si": "1.83 to 2.43", "N–Ni": "1.84 to 2.21", "N–Si": "1.74 to 1.83"}, "to_the_nearest_other_copy_Å": "2.52 to 2.86", "copies_under_a_slab_atom": 1, "mean_bader_charge_e": -1.06, "work_function_eV": 8.49, "largest_move_of_a_slab_atom_Å": 1.64, "the_last_copy_is_bonded": "C to 2 Si; N to 1 Ni and 1 Si", "the_last_copy's_wavenumbers_cm-1": "285 403 424 605 691 1550", "structure_Å": "C 8.73 1.57 1.62; N 8.27 1.61 2.70; C 4.19 0.57 2.64; N 4.05 0.44 3.79; C 7.74 4.43 1.15; N 7.29 5.20 1.93; C 5.23 3.32 2.55; N 5.70 3.03 3.58; C 3.17 8.65 2.05; N 2.92 8.24 3.11; C 3.05 3.18 0.30; N 3.01 1.77 0.32; C 10.49 4.16 1.89; N 10.24 3.99 3.02; C 1.47 1.62 2.59; N 1.47 2.07 3.66; C 0.23 7.26 2.65; N -0.03 7.53 1.49; C 3.20 6.26 1.23; N 3.88 5.54 1.87; C 11.34 0.87 1.17; N 11.42 0.34 2.23; C 5.84 7.79 1.93; N 5.93 7.76 3.09; C -3.17 7.08 3.08; N -2.65 7.06 2.00; C 0.92 4.98 1.13; N 1.09 4.65 2.25; C -2.14 8.94 -0.01; N -3.33 8.59 -0.63; C 5.98 1.35 0.42; N 6.34 2.50 0.01"}}], "denser_layers": "With 17 copies PET-MAD's relaxations left no such layer: two copies came within bonding distance (23 starts); one of the slab's atoms left its site (9 starts). DFT didn't try that count. So the last row is where the search ended, and a real layer may saturate before or after it.", "lower_structures": ["In rev-vdW-DF2, with 16 in the cell, a start in which one of the slab's atoms left its site ended 2.53 eV a cell lower, so that layer is at best metastable."], "whether_the_methods_agree_on_further_copies": {"margin_eV": 0.05, "on_each_member's_sign": {"agree": 5, "disagree": 0}, "on_each_pair's_order": {"agree": 8, "disagree": 1, "too_close_to_tell": 1}}, "doubts": ["Some of these results are doubtful; see the notes after them."], "notes_on_the_results": {"doubts": ["With 10, 12, 16 in the cell, atoms of the slab move by up to 1.6 Å, which the listed structures don't show. So those energies include a lifting of atoms or a rebuilding of the face, which wasn't searched for itself. They can lie several eV a cell above the lowest, so no further copy's energy is listed between such a row and the next."]}, "run_times": ["a search for a fragment's layers with the learned potential PET-MAD (130 atoms): 6,428 s on 16 vCPUs (AMD EPYC).", "anneals by molecular dynamics, and relaxations with a learned potential, and not DFT, 8 runs (92 to 122 atoms): 33 to 92 s each on one shared H100.", "relaxations with a learned potential, and not DFT, 8 runs (92 to 122 atoms): 1 to 2 s each on one shared H100.", "rev-vdW-DF2 relaxation of a slab in our DFT code, 37 runs (90 to 122 atoms): 40 to 469 s each on 16 vCPUs (AMD EPYC).", "rev-vdW-DF2 single point on a slab in our DFT code, with a search for lower electronic states, 10 runs (90 to 122 atoms): 27 to 513 s each on 16 vCPUs (AMD EPYC).", "r²SCAN+rVV10 single point on a slab in our DFT code, with a search for lower electronic states, 9 runs (90 to 122 atoms): 126 to 253 s each on 16 vCPUs (AMD EPYC).", "optB88-vdW single point on a slab in our DFT code, with a search for lower electronic states, 9 runs (90 to 122 atoms): 44 to 118 s each on 16 vCPUs (AMD EPYC).", "RPBE single point on a slab in our DFT code, with a search for lower electronic states, 9 runs (90 to 122 atoms): 29 to 67 s each on 16 vCPUs (AMD EPYC).", "rev-vdW-DF2 force constants of an adsorbate by finite differences in our DFT code, 8 runs (92 to 122 atoms): 261 to 365 s each on 16 vCPUs (AMD EPYC)."]}